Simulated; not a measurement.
{"formula": "CeS", "space_group": "Fm-3m", "property": "relaxed structure and ground state", "method": {"name": "LAK", "program": "VASP 6.6.1", "in_general": "The crystal is relaxed with density functional theory in VASP, a plane-wave PAW code, using LAK, a meta-GGA functional, with spin. DFT starts from a learned potential's guess (PET-MAD or PET-OMat) where that lies near the starting structure, and from the starting structure too where the guess goes far. A few collinear magnetic orders are tried wherever a moment survives, and the relaxation keeps the starting symmetry unless such an order lowers it. All this is at 0 K, for perfectly ordered crystals, without zero-point energy, spin–orbit coupling, a Hubbard U or long-range dispersion forces. VASP gives the energies, forces and stresses, and our own optimiser moves the atoms and the cell, with the stress corrected for the finite cutoff.", "caveats": ["The ground state's runs didn't search the filling of the open d or f shell, so a state of lower energy, perhaps with a gap, may have been missed."]}, "notes": ["Ce's 4f electrons are in the valence. Functionals often place such levels poorly, and we haven't tested LAK on them."], "structure": {"cell": {"a": 5.899}, "sites": [["Ce", "4a", 0, 0, 0], ["S", "4b", 0.5, 0.5, 0.5]], "relaxed_in": "LAK", "starting_structure": "a measured one from the Crystallography Open Database", "before_relaxation": {"space_group": "Fm-3m", "cell": {"a": 5.778}, "sites": [["Ce", "4a", 0, 0, 0], ["S", "4b", 0.5, 0.5, 0.5]]}}, "values": {"volume_Å3_per_atom": 25.65, "density_g_per_cm3": 5.57, "formation_energy_eV_per_atom": -2.355, "band_gap_eV": 0.0, "magnetic_order": "antiferromagnetic", "net_spin_moment_μB_per_formula_unit": 0.0, "largest_atomic_spin_moment_μB": 1.08}, "measured": ["Measured at an unlisted temperature: a = 5.778 Å (Wyckoff, Crystal Structures, volume 1, 1963; COD 9008614). The relaxed volume is 6.4% larger."], "notes_on_the_results": {"notes": ["Relaxed CeS: space group Fm-3m, 2 atoms in the primitive cell, 25.65 Å³ per atom, 5.57 g/cm³", "Neighbours: Ce has 6 S at 2.95 Å [CeS₆ octahedron]. S has 6 Ce at 2.95 Å.", "Formation energy: −2.355 eV per atom, from fcc Ce (space group Fm-3m, antiferromagnetic in LAK) and orthorhombic S₈ (space group Fddd).", "Magnetism: antiferromagnetic, with no net moment. Spins are opposed in 2/3 of the Ce–Ce pairs at 4.17 Å and in 1/3 at 5.90 Å. The pairs that S bridges at over 140° are Ce–S–Ce at 5.90 Å (180°), 1/3 opposed. The moments within atomic spheres, whose radii are about 0.4 of each atom's shortest bond and so grow with it, are Ce ±1.08 μB.", "This is the lowest state found from five collinear starts. On the structure relaxed from parallel spins, rougher runs with fewer k-points give the states these energies in meV per Ce, by the share of Ce–Ce pairs that are opposed: this order (2/3 at 4.17 Å and 1/3 at 5.90 Å), −5.9; 2/3 at 4.17 Å and none at 5.90 Å, −5.0; parallel, 0; half at 4.17 Å and all at 5.90 Å, +184. With the full k-points, and relaxed only where that promised a gain, this state lies 6.8 meV per Ce below parallel spins. This order promised next to none, so its structure is the one to which the parallel start relaxed. The list leaves out the state without moments, which lies at +506.", "Band gap (LAK): none, so it is a metal. The density of states at the Fermi level, averaged over about 0.1 eV, is 0.77 per eV per atom."]}, "run_times": {"this_calculation": ["VASP, LAK single point, 7 runs (light settings): from 40 s (2 atoms, 9×9×9 k-mesh) to 13 min (2 atoms, 1,024 k-points, spin-polarised) on 4 vCPUs (Intel Xeon), summing to 47 min.", "VASP, LAK single point (8 atoms, 864 k-points, spin-polarised): 11 min on 16 vCPUs (AMD EPYC).", "The learned potential PET-OMat, finite-difference Hessian to precondition DFT's relaxation, 4 runs: from 9 s (2 atoms) to 11 s (4 atoms) on 4 vCPUs (AMD EPYC), summing to 41 s.", "VASP, LAK relaxation, 2 runs (2 atoms, spin-polarised, 4 steps): 19 min (1,024 k-points) and 47 min (13×13×13 k-mesh) on 4 vCPUs (Intel Xeon).", "VASP, LAK relaxation, 2 runs (spin-polarised, 3 steps): 10 min (4 atoms, 1,728 k-points) and 13 min (2 atoms, 3,456 k-points) on 16 vCPUs.", "VASP, LAK single point with band energies (8 atoms, 864 k-points, bands at 70 k-points, spin-polarised): 13 min on 16 vCPUs (Intel Xeon).", "Together these used 20 vCPU-hours."]}}